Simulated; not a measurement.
{"material": "amorphous Hf₀.₈P₀.₂O₂.₁ on Ge", "family": "amorphous insulators on silicon, germanium and other cubic channels", "design": {"channel": "Ge", "host": "Hf", "guest": "P", "share": 0.2, "nitrogen": 0}, "what": "one periodic stack of amorphous Hf₀.₈P₀.₂O₂.₁ and Ge(001), with two interfaces", "formula": "Hf32Ge88O100P8", "method": "A stack is periodic, with two abrupt interfaces on Ge(001), and has no native oxide, interlayer, hydrogen or fixed charge. The insulator has just enough extra anions to take the electrons of the faces' cut bonds. The insulator was melted and quenched between the faces by the learned potential PET-MAD, with every mass set to 25 u, under restraints that keep the channel whole, its back bonds free of anions, the anions apart and the film unpolarised. Then r²SCAN relaxed it for up to about eight steps at one k-point, with the channel's inner planes held, and lined up the two sides by the potentials at their atoms. The insulator's edges are medians over 6 cells of the glass alone, which PET-MAD quenched and r²SCAN relaxed. They are from PBE0 with 1/ε∞ of exact exchange, in one snapshot of PET-MAD's zero-point and 300 K vibrations. The channel's edges are HSE06's at r²SCAN's lattice, with the valence edge raised as spin–orbit coupling raises r²SCAN's. The code is our DFT code, but for the channel's lattice and spin–orbit shift and the glass's ε∞, which are VASP's.", "check_against_measurements": {"summary": "This method failed its check, against internal photoemission from one group on 12 channels and photoemission from seven groups on silicon. Between channels, a change in the insulator's conduction edge over the channel's valence edge was 0.68 eV off (root mean square), where 0.5 was allowed and predicting no change gives 0.70. A change of insulator was 0.69 eV off for electrons, against 0.64, and 0.87 for holes, against 0.92. Without silica, both were about twice as far off as predicting no change. Against internal photoemission, the conduction edges of insulators other than silica lay 0.5 eV too low on silicon, on average, and 0.5 eV too high on germanium. Barriers for holes were 0.7 eV too high on average, and Al₂O₃'s and HfO₂'s on silicon 0.9 to 2.3 eV too high. Nine of the alloy channels weren't compared, SiGe among them. The channel's gap, which the barrier for electrons subtracts, is unchecked, as are the density, the permittivity and the bonds.", "properties": {}}, "caveats": ["The potential feels no long-range field, and it sets where the ions near the interface end up, and so the interface's dipole. Melting eight pairs again in r²SCAN moved their mean barriers by up to 0.7 eV, and the standard errors leave that out.", "A stack has a gap if r²SCAN gives it over 0.3 eV at its one k-point. The others are averaged in, and the mean is unsound if they are the majority.", "By our own rule, a cell is partly crystallised if its cations' strongest Bragg peak is over half a perfect crystal's. Glassy ones have 0.15 to 0.4 of it, and some lie between.", "The hybrid's gaps of these glasses can miss those of real films by about 2 eV either way. Silica's is 9.9 eV against a measured 8.9 (Afanas'ev and Stesmans, 2000)."], "against_photoemission": "This very pair wasn't compared. In the check's HfO₂ on Ge, the insulator's conduction edge over the channel's valence edge is 0.52 eV above one group's measured value, and the barrier for holes is within 0.1 eV of what follows from that group's gap of the insulator. This design may miss by another amount.", "this_stack": {"electron_barrier_ev": 3.364, "hole_barrier_ev": 2.975, "r2scan_gap_at_one_k_point_ev": 0.852}, "mean_of_all_stacks": {"electron_barrier_ev": 3.07, "hole_barrier_ev": 3.269, "percent_with_a_gap": 90.0}, "partly_crystallised": false, "strongest_bragg_peak_of_the_cations": 0.253, "mean_atom_of_the_channel_faces": {"bonds_to_insulator_anions": 2.062, "bonds_to_insulator_cations": 0.0, "bonds_along_the_face": 0.0, "share_with_under_four_bonds": 0.0}, "largest_force_left_ev_angstrom": 0.37, "quench_ps": 13.8, "structure_from_learned_potential": {"lattice_angstrom": [[11.361, 0.0, 0.0], [0.0, 11.361, 0.0], [0.0, 0.0, 31.609]], "sites_fractional": [["Ge", 0.0075, 0.0105, 0.4438], ["Ge", 0.2107, 0.2318, 0.4507], ["Ge", 0.0179, 0.5082, 0.4389], ["Ge", 0.2488, 0.7035, 0.4573], ["Ge", 0.528, 0.0116, 0.4512], ["Ge", 0.7339, 0.2229, 0.4519], ["Ge", 0.5315, 0.5076, 0.4517], ["Ge", 0.7174, 0.755, 0.451], ["Ge", 0.1259, 0.366, 0.3966], ["Ge", 0.3754, 0.1277, 0.412], ["Ge", 0.1376, 0.8631, 0.4114], ["Ge", 0.3772, 0.6064, 0.4058], ["Ge", 0.6302, 0.3658, 0.4056], ["Ge", 0.877, 0.1309, 0.402], ["Ge", 0.6218, 0.8816, 0.3991], ["Ge", 0.8681, 0.6364, 0.4083], ["Ge", 0.9952, 0.2494, 0.3558], ["Ge", 0.2554, 0.9973, 0.3642], ["Ge", 0.0016, 0.7538, 0.3625], ["Ge", 0.2525, 0.4966, 0.3576], ["Ge", 0.4947, 0.2498, 0.3617], ["Ge", 0.7534, 0.0029, 0.3583], ["Ge", 0.4943, 0.7455, 0.3603], ["Ge", 0.7521, 0.5002, 0.3616], ["Ge", 0.125, 0.125, 0.3145], ["Ge", 0.375, 0.375, 0.3145], ["Ge", 0.125, 0.625, 0.3145], ["Ge", 0.375, 0.875, 0.3145], ["Ge", 0.625, 0.125, 0.3145], ["Ge", 0.875, 0.375, 0.3145], ["Ge", 0.625, 0.625, 0.3145], ["Ge", 0.875, 0.875, 0.3145], ["Ge", 0.0, 0.0, 0.2696], ["Ge", 0.25, 0.25, 0.2696], ["Ge", 0.0, 0.5, 0.2696], ["Ge", 0.25, 0.75, 0.2696], ["Ge", 0.5, 0.0, 0.2696], ["Ge", 0.75, 0.25, 0.2696], ["Ge", 0.5, 0.5, 0.2696], ["Ge", 0.75, 0.75, 0.2696], ["Ge", 0.125, 0.375, 0.2246], ["Ge", 0.375, 0.125, 0.2246], ["Ge", 0.125, 0.875, 0.2246], ["Ge", 0.375, 0.625, 0.2246], ["Ge", 0.625, 0.375, 0.2246], ["Ge", 0.875, 0.125, 0.2246], ["Ge", 0.625, 0.875, 0.2246], ["Ge", 0.875, 0.625, 0.2246], ["Ge", 0.0, 0.25, 0.1797], ["Ge", 0.25, 0.0, 0.1797], ["Ge", 0.0, 0.75, 0.1797], ["Ge", 0.25, 0.5, 0.1797], ["Ge", 0.5, 0.25, 0.1797], ["Ge", 0.75, 0.0, 0.1797], ["Ge", 0.5, 0.75, 0.1797], ["Ge", 0.75, 0.5, 0.1797], ["Ge", 0.125, 0.125, 0.1348], ["Ge", 0.375, 0.375, 0.1348], ["Ge", 0.125, 0.625, 0.1348], ["Ge", 0.375, 0.875, 0.1348], ["Ge", 0.625, 0.125, 0.1348], ["Ge", 0.875, 0.375, 0.1348], ["Ge", 0.625, 0.625, 0.1348], ["Ge", 0.875, 0.875, 0.1348], ["Ge", 0.0079, 0.9951, 0.0908], ["Ge", 0.2555, 0.2409, 0.0904], ["Ge", 0.0077, 0.4988, 0.0874], ["Ge", 0.2545, 0.7463, 0.0849], ["Ge", 0.4998, 0.9997, 0.0856], ["Ge", 0.7534, 0.2474, 0.0893], ["Ge", 0.4971, 0.4975, 0.0879], ["Ge", 0.7534, 0.7503, 0.0858], ["Ge", 0.1372, 0.366, 0.0451], ["Ge", 0.3807, 0.1306, 0.0396], ["Ge", 0.1355, 0.8851, 0.0417], ["Ge", 0.3689, 0.6036, 0.0358], ["Ge", 0.6249, 0.3685, 0.0449], ["Ge", 0.8874, 0.1233, 0.0475], ["Ge", 0.6318, 0.882, 0.0372], ["Ge", 0.8949, 0.6319, 0.0409], ["Ge", 0.0245, 0.2277, 0.0009], ["Ge", 0.2382, 0.022, 0.9896], ["Ge", 0.9995, 0.7874, 0.9939], ["Ge", 0.2821, 0.4325, 0.9902], ["Ge", 0.5159, 0.2499, 0.9898], ["Ge", 0.7913, 0.0009, 0.9954], ["Ge", 0.5281, 0.7098, 0.9951], ["Ge", 0.7517, 0.5038, 0.0044], ["O", 0.3452, 0.7148, 0.5006], ["Hf", 0.5064, 0.7707, 0.5201], ["P", 0.3573, 0.4265, 0.7098], ["Hf", 0.4468, 0.8978, 0.8381], ["O", 0.9727, 0.7961, 0.7829], ["O", 0.4625, 0.7239, 0.8591], ["O", 0.2482, 0.9773, 0.9352], ["O", 0.4593, 0.993, 0.895], ["Hf", 0.7118, 0.2509, 0.8127], ["Hf", 0.7855, 0.9789, 0.5236], ["O", 0.765, 0.3059, 0.4964], ["O", 0.6858, 0.0098, 0.5735], ["O", 0.6946, 0.5912, 0.8794], ["O", 0.1375, 0.5864, 0.472], ["O", 0.9643, 0.4547, 0.8016], ["Hf", 0.3044, 0.4006, 0.6117], ["O", 0.0682, 0.9281, 0.5401], ["O", 0.8473, 0.3276, 0.6029], ["O", 0.1873, 0.4257, 0.9464], ["O", 0.0926, 0.1672, 0.6859], ["O", 0.7028, 0.3524, 0.873], ["O", 0.4153, 0.3652, 0.9696], ["O", 0.588, 0.8446, 0.6515], ["O", 0.0855, 0.7652, 0.9492], ["O", 0.9453, 0.468, 0.6532], ["O", 0.8924, 0.1265, 0.5327], ["Hf", 0.511, 0.3494, 0.8883], ["O", 0.8278, 0.2506, 0.7565], ["O", 0.5272, 0.0916, 0.9799], ["Hf", 0.71, 0.7145, 0.9209], ["O", 0.9992, 0.0211, 0.7822], ["O", 0.4425, 0.519, 0.8904], ["Hf", 0.3045, 0.0889, 0.8804], ["O", 0.424, 0.8824, 0.7762], ["P", 0.9955, 0.8483, 0.5702], ["O", 0.0384, 0.1455, 0.607], ["Hf", 0.7017, 0.2377, 0.7019], ["O", 0.0519, 0.2196, 0.7926], ["O", 0.6824, 0.8289, 0.5001], ["O", 0.6095, 0.2299, 0.7555], ["O", 0.2785, 0.9067, 0.8568], ["O", 0.8578, 0.6223, 0.6096], ["O", 0.0029, 0.3486, 0.7183], ["O", 0.6582, 0.0902, 0.4741], ["O", 0.657, 0.8803, 0.9301], ["O", 0.6022, 0.2613, 0.9357], ["Hf", 0.8639, 0.4354, 0.7478], ["P", 0.3595, 0.9557, 0.7421], ["O", 0.5136, 0.7982, 0.583], ["O", 0.3828, 0.2364, 0.8961], ["O", 0.9741, 0.9871, 0.7052], ["Hf", 0.5851, 0.0039, 0.6222], ["O", 0.2075, 0.5073, 0.572], ["O", 0.1509, 0.4281, 0.8565], ["O", 0.7411, 0.4275, 0.7962], ["O", 0.4153, 0.0771, 0.7363], ["Hf", 0.8014, 0.2804, 0.9215], ["O", 0.1049, 0.1193, 0.4736], ["Hf", 0.076, 0.8872, 0.7442], ["O", 0.1428, 0.3917, 0.6404], ["O", 0.6677, 0.0954, 0.8666], ["O", 0.7191, 0.0685, 0.7934], ["O", 0.7818, 0.4127, 0.9615], ["Hf", 0.171, 0.8175, 0.8968], ["P", 0.5557, 0.4795, 0.5487], ["O", 0.4409, 0.0544, 0.5912], ["O", 0.8667, 0.2023, 0.8546], ["Hf", 0.1302, 0.4447, 0.5209], ["Hf", 0.9335, 0.8041, 0.8495], ["Hf", 0.9778, 0.1547, 0.7362], ["Hf", 0.8197, 0.4953, 0.8499], ["O", 0.98, 0.4118, 0.4796], ["O", 0.9694, 0.2599, 0.9492], ["O", 0.7373, 0.4103, 0.6902], ["Hf", 0.0824, 0.0104, 0.6538], ["O", 0.3187, 0.559, 0.7098], ["O", 0.1415, 0.1428, 0.9798], ["O", 0.6135, 0.6289, 0.6296], ["O", 0.5908, 0.655, 0.4612], ["O", 0.5052, 0.6933, 0.9352], ["Hf", 0.6018, 0.0417, 0.9261], ["O", 0.8854, 0.8865, 0.9772], ["O", 0.253, 0.0881, 0.5503], ["O", 0.0473, 0.937, 0.8717], ["O", 0.555, 0.611, 0.5419], ["O", 0.9876, 0.9087, 0.6133], ["O", 0.1353, 0.1769, 0.8758], ["Hf", 0.0289, 0.5748, 0.6079], ["Hf", 0.9885, 0.2849, 0.6488], ["Hf", 0.1106, 0.4923, 0.7024], ["O", 0.1415, 0.6249, 0.6578], ["O", 0.1473, 0.8631, 0.6803], ["O", 0.2446, 0.3396, 0.4885], ["Hf", 0.2652, 0.7316, 0.6892], ["O", 0.3688, 0.8792, 0.7025], ["O", 0.3005, 0.2903, 0.8017], ["P", 0.5323, 0.7362, 0.6286], ["O", 0.5402, 0.4288, 0.502], ["O", 0.9777, 0.482, 0.5553], ["O", 0.8672, 0.7477, 0.9035], ["O", 0.0935, 0.716, 0.8505], ["Hf", 0.0718, 0.1087, 0.5462], ["O", 0.4033, 0.4096, 0.6634], ["O", 0.6228, 0.1335, 0.6602], ["O", 0.1592, 0.5107, 0.7661], ["O", 0.8703, 0.8449, 0.5518], ["O", 0.4678, 0.9259, 0.4911], ["O", 0.6326, 0.8944, 0.8343], ["O", 0.6735, 0.6338, 0.98], ["O", 0.9252, 0.408, 0.892], ["O", 0.4506, 0.4362, 0.574], ["P", 0.4219, 0.6516, 0.8974], ["O", 0.537, 0.2855, 0.8294], ["Hf", 0.9995, 0.0952, 0.84], ["O", 0.2298, 0.9744, 0.7554], ["Hf", 0.1487, 0.3634, 0.7999], ["O", 0.1649, 0.7259, 0.7441], ["O", 0.0649, 0.2849, 0.5398], ["O", 0.8895, 0.9447, 0.4706], ["Hf", 0.0414, 0.6295, 0.7896], ["O", 0.4082, 0.7084, 0.6449], ["O", 0.8787, 0.6456, 0.825], ["O", 0.3998, 0.0791, 0.8242], ["O", 0.2967, 0.6835, 0.909], ["O", 0.2495, 0.0287, 0.6272], ["Hf", 0.7644, 0.4935, 0.6281], ["Hf", 0.4387, 0.2136, 0.7804], ["O", 0.3165, 0.2314, 0.603], ["P", 0.3139, 0.0985, 0.5934], ["O", 0.8632, 0.1891, 0.6812], ["Hf", 0.0909, 0.3423, 0.9042], ["O", 0.9613, 0.5781, 0.7315], ["O", 0.2398, 0.3598, 0.7148], ["O", 0.8388, 0.9623, 0.8465], ["O", 0.0534, 0.728, 0.5731], ["Hf", 0.8866, 0.3239, 0.5412], ["O", 0.4466, 0.3814, 0.7405], ["P", 0.7139, 0.0011, 0.8344], ["O", 0.6728, 0.443, 0.5695], ["O", 0.7716, 0.101, 0.9504]]}, "structure_after_r2scan": {"lattice_angstrom": [[11.361, 0.0, 0.0], [0.0, 11.361, 0.0], [0.0, 0.0, 31.609]], "sites_fractional": [["Ge", 0.0067, 0.0146, 0.4451], ["Ge", 0.2067, 0.236, 0.4526], ["Ge", 0.0133, 0.5087, 0.4414], ["Ge", 0.2379, 0.7067, 0.4553], ["Ge", 0.5231, 0.0159, 0.4521], ["Ge", 0.7283, 0.2285, 0.4517], ["Ge", 0.5208, 0.5101, 0.4536], ["Ge", 0.7078, 0.7532, 0.4524], ["Ge", 0.1207, 0.3685, 0.3984], ["Ge", 0.371, 0.1314, 0.413], ["Ge", 0.132, 0.8666, 0.411], ["Ge", 0.3708, 0.6089, 0.4063], ["Ge", 0.6236, 0.3704, 0.4064], ["Ge", 0.8748, 0.133, 0.4034], ["Ge", 0.6167, 0.8824, 0.4005], ["Ge", 0.8648, 0.6363, 0.4103], ["Ge", 0.9944, 0.249, 0.356], ["Ge", 0.2546, 0.9976, 0.3638], ["Ge", 0.9989, 0.753, 0.3626], ["Ge", 0.2506, 0.4946, 0.3576], ["Ge", 0.4925, 0.2501, 0.3615], ["Ge", 0.7524, 0.0021, 0.3588], ["Ge", 0.4934, 0.7447, 0.36], ["Ge", 0.7509, 0.5, 0.3619], ["Ge", 0.125, 0.125, 0.3145], ["Ge", 0.375, 0.375, 0.3145], ["Ge", 0.125, 0.625, 0.3145], ["Ge", 0.375, 0.875, 0.3145], ["Ge", 0.625, 0.125, 0.3145], ["Ge", 0.875, 0.375, 0.3145], ["Ge", 0.625, 0.625, 0.3145], ["Ge", 0.875, 0.875, 0.3145], ["Ge", 0.0, 0.0, 0.2696], ["Ge", 0.25, 0.25, 0.2696], ["Ge", 0.0, 0.5, 0.2696], ["Ge", 0.25, 0.75, 0.2696], ["Ge", 0.5, 0.0, 0.2696], ["Ge", 0.75, 0.25, 0.2696], ["Ge", 0.5, 0.5, 0.2696], ["Ge", 0.75, 0.75, 0.2696], ["Ge", 0.125, 0.375, 0.2246], ["Ge", 0.375, 0.125, 0.2246], ["Ge", 0.125, 0.875, 0.2246], ["Ge", 0.375, 0.625, 0.2246], ["Ge", 0.625, 0.375, 0.2246], ["Ge", 0.875, 0.125, 0.2246], ["Ge", 0.625, 0.875, 0.2246], ["Ge", 0.875, 0.625, 0.2246], ["Ge", 0.0, 0.25, 0.1797], ["Ge", 0.25, 0.0, 0.1797], ["Ge", 0.0, 0.75, 0.1797], ["Ge", 0.25, 0.5, 0.1797], ["Ge", 0.5, 0.25, 0.1797], ["Ge", 0.75, 0.0, 0.1797], ["Ge", 0.5, 0.75, 0.1797], ["Ge", 0.75, 0.5, 0.1797], ["Ge", 0.125, 0.125, 0.1348], ["Ge", 0.375, 0.375, 0.1348], ["Ge", 0.125, 0.625, 0.1348], ["Ge", 0.375, 0.875, 0.1348], ["Ge", 0.625, 0.125, 0.1348], ["Ge", 0.875, 0.375, 0.1348], ["Ge", 0.625, 0.625, 0.1348], ["Ge", 0.875, 0.875, 0.1348], ["Ge", 0.0068, 0.9968, 0.0921], ["Ge", 0.2512, 0.2458, 0.091], ["Ge", 0.0033, 0.5047, 0.0883], ["Ge", 0.2537, 0.7467, 0.0862], ["Ge", 0.4953, 0.004, 0.0863], ["Ge", 0.7477, 0.2522, 0.0911], ["Ge", 0.4948, 0.498, 0.0879], ["Ge", 0.7509, 0.752, 0.0862], ["Ge", 0.1293, 0.3711, 0.047], ["Ge", 0.3744, 0.1371, 0.0407], ["Ge", 0.1346, 0.8859, 0.0439], ["Ge", 0.3626, 0.6056, 0.0364], ["Ge", 0.6201, 0.3687, 0.0449], ["Ge", 0.8822, 0.1279, 0.0521], ["Ge", 0.6274, 0.8862, 0.0387], ["Ge", 0.8906, 0.6343, 0.0403], ["Ge", 0.0128, 0.2345, 0.0056], ["Ge", 0.2279, 0.0312, 0.9939], ["Ge", 0.9968, 0.7927, 0.9966], ["Ge", 0.262, 0.4327, 0.9882], ["Ge", 0.5046, 0.2573, 0.991], ["Ge", 0.788, 0.0051, 0.0013], ["Ge", 0.5226, 0.7158, 0.9995], ["Ge", 0.7457, 0.505, 0.0062], ["O", 0.3337, 0.7326, 0.4975], ["Hf", 0.4963, 0.7738, 0.5194], ["P", 0.3645, 0.4684, 0.707], ["Hf", 0.4448, 0.9077, 0.8407], ["O", 0.9623, 0.8114, 0.7875], ["O", 0.4643, 0.737, 0.8646], ["O", 0.25, 0.9865, 0.9406], ["O", 0.4613, 0.0057, 0.8957], ["Hf", 0.6656, 0.2881, 0.8032], ["Hf", 0.7762, 0.9873, 0.5235], ["O", 0.7532, 0.3172, 0.4956], ["O", 0.6736, 0.0221, 0.5719], ["O", 0.6824, 0.5979, 0.8811], ["O", 0.1315, 0.5887, 0.4737], ["O", 0.9363, 0.4711, 0.8], ["Hf", 0.282, 0.4144, 0.6232], ["O", 0.059, 0.9386, 0.5547], ["O", 0.8306, 0.3476, 0.6005], ["O", 0.1687, 0.4093, 0.9452], ["O", 0.0617, 0.1799, 0.6881], ["O", 0.6887, 0.3491, 0.868], ["O", 0.402, 0.3736, 0.9724], ["O", 0.5679, 0.8556, 0.6528], ["O", 0.0818, 0.7705, 0.9517], ["O", 0.9163, 0.4749, 0.6638], ["O", 0.8814, 0.1394, 0.532], ["Hf", 0.4997, 0.357, 0.8889], ["O", 0.7901, 0.2734, 0.7525], ["O", 0.5142, 0.0986, 0.9814], ["Hf", 0.7039, 0.7115, 0.9255], ["O", 0.011, 0.039, 0.7843], ["O", 0.438, 0.5273, 0.8927], ["Hf", 0.2997, 0.0939, 0.885], ["O", 0.4279, 0.8925, 0.7787], ["P", 0.9752, 0.8544, 0.579], ["O", 0.0097, 0.1453, 0.6085], ["Hf", 0.6715, 0.2495, 0.6992], ["O", 0.9821, 0.2371, 0.802], ["O", 0.6785, 0.8317, 0.5008], ["O", 0.571, 0.2349, 0.7523], ["O", 0.279, 0.9104, 0.862], ["O", 0.8361, 0.6169, 0.6091], ["O", 0.9902, 0.3553, 0.7287], ["O", 0.6565, 0.0932, 0.4739], ["O", 0.649, 0.8763, 0.9339], ["O", 0.5909, 0.274, 0.9379], ["Hf", 0.8371, 0.4529, 0.7424], ["P", 0.3516, 0.9562, 0.7453], ["O", 0.5087, 0.8126, 0.5822], ["O", 0.3752, 0.2443, 0.8988], ["O", 0.951, 0.9989, 0.71], ["Hf", 0.5699, 0.01, 0.6199], ["O", 0.1962, 0.5123, 0.5771], ["O", 0.1258, 0.4151, 0.8547], ["O", 0.7142, 0.4571, 0.7916], ["O", 0.3973, 0.0809, 0.7371], ["Hf", 0.7863, 0.2858, 0.9229], ["O", 0.1019, 0.1219, 0.4764], ["Hf", 0.0637, 0.9004, 0.7473], ["O", 0.0969, 0.4016, 0.6356], ["O", 0.6781, 0.11, 0.8784], ["O", 0.728, 0.1148, 0.8035], ["O", 0.7599, 0.4357, 0.958], ["Hf", 0.1656, 0.8175, 0.8981], ["P", 0.5124, 0.4792, 0.5514], ["O", 0.4186, 0.0686, 0.5976], ["O", 0.9037, 0.2035, 0.8831], ["Hf", 0.1284, 0.4491, 0.5248], ["Hf", 0.9245, 0.811, 0.8536], ["Hf", 0.9487, 0.1669, 0.7394], ["Hf", 0.8029, 0.5056, 0.8487], ["O", 0.9778, 0.4087, 0.4815], ["O", 0.9473, 0.2866, 0.9589], ["O", 0.7008, 0.4219, 0.6882], ["Hf", 0.0558, 0.0185, 0.6571], ["O", 0.3445, 0.5985, 0.7169], ["O", 0.1187, 0.1396, 0.9829], ["O", 0.5947, 0.6428, 0.6305], ["O", 0.5846, 0.6539, 0.4686], ["O", 0.4987, 0.6944, 0.9403], ["Hf", 0.5985, 0.0387, 0.9313], ["O", 0.8859, 0.8966, 0.9821], ["O", 0.2372, 0.1199, 0.558], ["O", 0.0436, 0.9386, 0.8757], ["O", 0.4933, 0.6108, 0.5473], ["O", 0.9537, 0.9051, 0.6231], ["O", 0.1364, 0.1731, 0.8772], ["Hf", 0.0067, 0.5722, 0.6095], ["Hf", 0.9593, 0.2868, 0.646], ["Hf", 0.0768, 0.5005, 0.7013], ["O", 0.1296, 0.6283, 0.6597], ["O", 0.1318, 0.8777, 0.6845], ["O", 0.2374, 0.3408, 0.4914], ["Hf", 0.2497, 0.7416, 0.6908], ["O", 0.3589, 0.879, 0.7061], ["O", 0.2349, 0.2666, 0.7825], ["P", 0.5132, 0.7502, 0.6281], ["O", 0.513, 0.4326, 0.5038], ["O", 0.9699, 0.4953, 0.5536], ["O", 0.8583, 0.7554, 0.9082], ["O", 0.0832, 0.7198, 0.8535], ["Hf", 0.0591, 0.1167, 0.5472], ["O", 0.4263, 0.4539, 0.6632], ["O", 0.6044, 0.1377, 0.6583], ["O", 0.1386, 0.5132, 0.763], ["O", 0.8577, 0.8557, 0.5553], ["O", 0.4671, 0.9357, 0.4943], ["O", 0.628, 0.9323, 0.8345], ["O", 0.6658, 0.642, 0.9871], ["O", 0.9023, 0.4231, 0.8924], ["O", 0.4145, 0.4181, 0.5751], ["P", 0.4194, 0.6594, 0.9008], ["O", 0.4972, 0.3082, 0.8267], ["Hf", 0.9967, 0.0975, 0.8459], ["O", 0.2252, 0.9664, 0.7619], ["Hf", 0.0999, 0.3663, 0.7968], ["O", 0.1464, 0.7328, 0.7458], ["O", 0.0558, 0.2939, 0.5451], ["O", 0.8973, 0.9504, 0.4759], ["Hf", 0.0254, 0.641, 0.7887], ["O", 0.3867, 0.7241, 0.6415], ["O", 0.8671, 0.6584, 0.8286], ["O", 0.382, 0.0925, 0.8263], ["O", 0.2931, 0.6883, 0.9118], ["O", 0.2244, 0.0374, 0.6319], ["Hf", 0.726, 0.5043, 0.6273], ["Hf", 0.3965, 0.22, 0.7792], ["O", 0.2966, 0.2424, 0.6196], ["P", 0.2932, 0.1159, 0.602], ["O", 0.8364, 0.2026, 0.6819], ["Hf", 0.0581, 0.3332, 0.9027], ["O", 0.9383, 0.5974, 0.7329], ["O", 0.2407, 0.4173, 0.6918], ["O", 0.8379, 0.978, 0.8486], ["O", 0.0328, 0.7335, 0.5814], ["Hf", 0.8797, 0.335, 0.5387], ["O", 0.4126, 0.3945, 0.7421], ["P", 0.715, 0.0317, 0.8408], ["O", 0.6324, 0.4543, 0.5724], ["O", 0.7589, 0.107, 0.9589]]}, "definitions": "The barrier for holes is the channel's valence edge less the insulator's, and that for electrons is the insulator's conduction edge less the channel's. By our own rule, the glass's valence edge passes over one filled level for every 20 anions, which in oxides usually puts it 0.2 to 0.7 eV under the highest, and with nitrogen can put it further. Its conduction edge passes over up to as many empty levels that are spread over fewer than ten atoms.", "run_times": ["r²SCAN and HSE06 on the channel's crystal in our DFT code (8 atoms): 44 s on 16 vCPUs (Intel Xeon).", "melt, quench and vibrations of the glass with PET-MAD, 6 runs (93 atoms): 1,009 to 1,897 s each on 4 vCPUs (AMD EPYC, Intel Xeon).", "r²SCAN relaxation of the glass in our DFT code, 6 runs (93 atoms): 113 to 845 s each on 16 vCPUs (AMD EPYC).", "levels of the glass in our DFT code, once with HSE06 and twice with dielectric-dependent PBE0, 6 runs (93 atoms): 370 to 1,429 s each on 16 vCPUs (AMD EPYC, Intel Xeon).", "melt and quench of the insulator on the channel with PET-MAD, 10 runs (228 atoms): 677 to 1,354 s each on 16 vCPUs (AMD EPYC, Intel Xeon).", "r²SCAN relaxation of the stack in our DFT code, 10 runs (228 atoms): 340 to 886 s each on 16 vCPUs (AMD EPYC, Intel Xeon)."]}